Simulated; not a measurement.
{"formula": "Bi2Sn2S5", "space_group": "P-3m1", "property": "electronic permittivity and Born charges", "method": {"name": "HSE06 perturbation theory, with the ions held, on the structure from r²SCAN+rVV10", "program": "dft", "known_error": "In our tests of HSE06 on 19 crystals without moments, the electronic permittivity was typically 2% from the measured one, and at worst 35% too low."}, "notes": ["Those differ slightly, which adds to the error of any difference between the runs, and can by itself fail a check.", "The structure's stability wasn't tested in HSE06.", "The remaining notes are on the crystal's structure and ground state.", "The ground state's two gaps alone don't show whether spin–orbit coupling has inverted the bands.", "Without spin–orbit coupling, the gap in r²SCAN+rVV10 of a compound of Pb, Bi or Po can be far wider than the real one, as it is in PbTe and Bi₂Te₃.", "With spin–orbit coupling a gap in r²SCAN+rVV10 is usually too narrow, unless the bands are inverted, so it needn't be nearer the real one than the gap without."], "caution": "Some of these results are doubtful; see the notes after them.", "structure": {"cell": {"a": 4.047, "c": 16.063}, "sites": [["Bi", "2c", 0, 0, 0.3269], ["Sn", "2d", "1/3", "2/3", 0.1063], ["S", "1a", 0, 0, 0], ["S", "2d", "1/3", "2/3", 0.4142], ["S", "2d", "1/3", "2/3", 0.79]], "relaxed_in": "r²SCAN+rVV10", "starting_structure": "a calculated one, made by putting other elements into a structure from the Materials Project or the Crystallography Open Database and relaxing it with the learned potential PET-OMat"}, "values": {"electronic_permittivity": null, "refractive_index": null, "principal_refractive_indices": null, "birefringence": null, "reflectance_below_the_gap": null, "electronic_polarisability_Å3_per_formula_unit": null, "electronic_permittivity_tensor": null, "born_charges_e": null}, "ground_state": {"method": "r²SCAN+rVV10", "program": "dft", "energy_above_hull_meV_per_atom": 58, "magnetic_order": "none"}, "notes_on_the_results": {"notes": ["The numbers that follow are only as calculated, and are too unsure to count as results. The response to a field didn't converge with the k-points of our usual mesh, and no finer one was run.", "Electronic permittivity ε∞, with the ions held: 16.44 in the plane of a and b and 10.29 along c, with a mean of 14.39. Well below the gap and above the vibrations, the mean gives a refractive index of 3.794, and the birefringence is 0.846, with the lower index for a field along c.", "Born charges in e, as means over directions: Bi +5.48 (principal values +3.04, +6.70 and +6.70), Sn +4.21 (principal values +2.66, +4.99 and +4.99), S1 −4.13 (principal values −4.82, −4.82 and −2.74), S2 −3.37 (principal values −4.42, −4.42 and −1.27), S3 −4.26 (principal values −4.86, −4.86 and −3.06).", "Where the gap without exact exchange is narrow or closed, as it is here, HSE06's electronic permittivity can be far off.", "Spin–orbit coupling more than halves the gap in r²SCAN+rVV10, so these values, which leave it out, may be far off."]}, "run_times": {"this_property": ["HSE06 single point (9 atoms, 36 k-points): 11 s on 16 vCPUs (Intel Xeon).", "HSE06 DFPT permittivity and Born charges with their ground state (9 atoms, 36 k-points): 4.3 min on 16 vCPUs (AMD EPYC).", "r²SCAN DFPT permittivity and Born charges with their ground state (9 atoms, 36 k-points): 2.1 min on 4 vCPUs (Intel Xeon).", "r²SCAN DFPT permittivity and Born charges with their ground state (9 atoms, 225 k-points, 1,152-point k-mesh for the density and further k-points of its own for the field's response): 2.9 min on 4 vCPUs (Intel Xeon 6975P-C).", "Together these used 92 vCPU-minutes."]}}